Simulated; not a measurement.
{"formula": "PrNi", "space_group": "Cmcm", "property": "optical response and colour of a metal", "method": {"name": "r²SCAN", "program": "our DFT code", "known_error": "In our tests on 21 metals, its reflectance near 633 nm missed the measured one by 4 percentage points in the median, but by 19 to 28 in copper, TiN and AuAl₂, and in an earlier test by 38 in VN."}, "notes": ["The spectrum is that of independent particles, without local fields or spin–orbit coupling. The free electrons' damping isn't calculated, but taken as 0.1 eV. The transitions between bands are smeared by 0.1 eV, and their lifetimes, which would smooth peaks and dips, are left out.", "A reflectance is a flat surface's at normal incidence, and the colour is that of its mirror reflection in daylight. They and ε are means over polarisations. The film is free-standing and has that mean ε, and the sunlight is AM1.5G. The sphere is far smaller than the wavelength, and a value for a range is a mean over photon energy.", "The 4f electrons of Pr are held in the core, so every transition from or to them is missing.", "The lowest plasmon is taken as the first energy at which ε₁ rises through zero with an ε₂ under 2, or under 5 if that zero is sharp. The strongest peak of energy loss can lie far higher. Over 8 eV ε₁ often grazes zero, so the plasmon can be many eV wide, and another zero could have counted. Its energy hasn't been tested against measurement.", "The remaining notes are on the crystal's structure and ground state.", "Pr is calculated as trivalent, with its 4f electrons held in the core, so their moment and levels are left out. Its PAW file is pslibrary's, regenerated with an added f projector that was set by agreement with VASP."], "structure": {"cell": {"a": 3.856, "b": 10.713, "c": 4.311}, "sites": [["Pr", "4c", 0, 0.1369, 0.25], ["Ni", "4c", 0, 0.4322, 0.25]], "relaxed_in": "r²SCAN", "starting_structure": "a measured one from the Crystallography Open Database"}, "values": {"unscreened_plasma_energy_of_free_electrons_eV": 4.36, "least_unscreened_plasma_energy_over_polarisations_eV": 3.21, "polarisation_of_plasmon_and_onset": "along c", "lowest_plasmon_eV": 11.91, "interband_onset_eV": null, "reflectance_percent": {"450 nm": 59, "550 nm": 60, "633 nm": 58, "650 nm": 59}, "permittivity_at_633_nm": {"ε1": -1.5, "ε2": 24}, "interband_ε2": {"0.5 eV": 42, "0.75 eV": 31, "1 eV": 29, "1.25 eV": 25, "1.5 eV": 28, "2 eV": 24, "3 eV": 14, "5 eV": 6.1}, "plasmonic_quality_−ε1/ε2_at_633_nm": 0.06, "colour_CIELAB": {"L*": 82, "a*": -2, "b*": 0, "C*": 2}, "sunlight_absorbed_by_an_opaque_piece_percent": 39, "daylight_through_a_10_nm_film_percent": 18, "width_of_hyperbolic_range_eV": 0.0, "absorption_of_a_small_sphere_in_water_um2_per_um3": {"400 to 700 nm": 14, "700 to 1350 nm": 4.8}, "mean_interband_ε2_from_800_to_2500_nm": 30}, "ground_state": {"method": "r²SCAN", "program": "our DFT code", "energy_above_hull_meV_per_atom": 0, "magnetic_order_without_4f_moments": "none"}, "notes_on_the_results": {"notes": ["The free electrons' plasma energy is 4.36 eV (4.5 along a, 3.2 along b and 5.1 along c). The plasmon is given for light polarised along c, where the crystal conducts best. That polarisation's ε₁ first rises through zero at 5.94 eV, but with an ε₂ of 4.9 that is too damped to count as a plasmon. With such a loss a zero counts only if its width is under a fifth of its energy, and this one's width is 5.77 eV. The lowest zero that is sharp, or has little loss, is the plasmon at 11.91 eV.", "For light polarised along c, the ε₂ of the transitions between bands is already over 1 at 0.3 eV, the lowest energy that is looked at, so no onset is given. A clear window, in which it stays under 1 just above the plasmon, is looked for only where the plasmon lies under 5 eV.", "At 633 nm, by axis, ε is −3.7 + 23i along a, 3.7 + 28i along b and −4.5 + 22i along c. Depending on the polarisation, it reflects 59% along a, 57% along b and 59% along c, a contrast of 2 points.", "The absorption of a small sphere of it in water has no strong, clear peak between 0.5 and 5 eV, but rises to 86 μm² per μm³ by 5 eV. The sphere's plasmon needs ε₁ near −3.5 and a small ε₂.", "From 0.76 eV to 2.16 eV, ε₁ is negative for one polarisation and positive for another, and that is the widest of several such stretches. But to count as hyperbolic it has to be larger in size than ε₂ in both, and no such range is 0.05 eV wide. Within that stretch it comes nearest at 1.75 eV, where ε is −5.7 + 30i along a, 5.2 + 27i along b and −4.5 + 25i along c."]}, "run_times": {"this_property": ["Our DFT code, r²SCAN single point with independent-particle optics (4 atoms, 672 k-points, 46 empty bands): 9.7 min on 4 vCPUs (AMD EPYC)."]}}